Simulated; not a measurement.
{"material": "amorphous Ge₁₈Sb₆Te₇₆", "family": "selector and phase-change alloys", "design": {"base": "Te", "second": "Sb", "second_percent": 6, "third": "Ge", "third_percent": 18, "fourth": null, "fourth_percent": 0}, "nominal_atomic_percent": {"Ge": 18.0, "Sb": 6.0, "Te": 76.0}, "method": "One cell of this glass, which learned potentials quenched from the melt and DFT then relaxed. One cell's values scatter about the glass's. The melts were cooled under a load, which was chosen to bring six trial glasses near their measured densities. So fast a quench leaves more disorder than a real glass has, and the composition may really crystallise or unmix. VASP then calculated the cells in r²SCAN+rVV10 at one k-point, without spin. A cell counts as relaxed if no force is over 0.15 eV/Å. A learned potential proposes how the ions follow a strain or a field, and directions in which it slides are pinned. That can leave one cell's modulus a fifth too high. The moduli are Voigt's averages, an upper bound. Neighbours are counted within 0.4 Å of the sum of their covalent radii but not across four-membered rings, and their means are over the atoms. The mean bond length averages each kind of bond's median. The formation energy is from the elements' crystals and molecules, whose runs had their own cutoff and k-meshes, with no correction. The electrons' responses are plain r²SCAN's. The spectrum is of independent electrons on a finer mesh, with the empty bands raised by HSE06's shift. Tauc's line is fitted where α is 100,000 to 400,000 per cm. The index is at 1550 nm, from that spectrum alone. The index leaves out the defects' absorption, below the Tauc gap or under 0.25 eV in r²SCAN. A nearly gapless cell's index can be a fifth from the others'.", "check_against_measurements": {"summary": "Against measurements on chalcogenide films and glasses, this method's mean error, and its root-mean-square error in a change, were: density 3% low and 4% (32 cases, and 1 with no value); Young's modulus 14% low and 20% (32 cases); index 7% high and 11% (18 cases); dielectric constant κ 4% high and 24% (8 cases, and 2 with no value); Tauc gap 22% low and 29% (27 cases). Over amorphous materials of all sorts, they were 1% high and 2% for 50 bond lengths, and 1% high and 13% for 53 coordination numbers. Between like materials the Tauc gap did no better than predicting no change. There were too few cases to judge dielectric constant κ. No formation energy or thermal conductivity was compared.", "properties": {"density": {"bar": "met", "least_change_taken_as_resolved": "10%"}, "Young's modulus": {"bar": "missed, with an error in a change of 20%, against a bar of 13% and 44% for predicting no change", "least_change_taken_as_resolved": "22%"}, "refractive index": {"bar": "missed, with an error in a change of 11%, against a bar of 3.5% and 22% for predicting no change", "least_change_taken_as_resolved": "13%"}, "mean bond length": {"bar": "missed, with an error in a change of 2.7% among films, against a bar of 2% and 22% for predicting no change", "least_change_taken_as_resolved": "4%"}, "mean coordination number": {"bar": "missed, with an error in a change of 13% (15% among films), against a bar of 10% and 69% for predicting no change", "least_change_taken_as_resolved": "17%"}}, "failed": {"Tauc gap, between like materials": "an error in a change of 29%, against a bar of 9% and 24% for predicting no change"}}, "atoms_in_the_cell": {"Ge": 18, "Sb": 6, "Te": 76}, "density_g_per_cm3": 5.487, "youngs_modulus_gpa": 17.032, "mean_coordination": 2.52, "mean_bond_length_angstrom": 2.736, "formation_energy_ev_per_atom": 0.062, "refractive_index": 4.403, "tauc_gap_ev": 0.675, "bulk_modulus_gpa": 14.906, "shear_modulus_gpa": 6.503, "hse06_gap_between_levels_at_gamma_ev": 0.287, "failures": ["It gave no response to a field. Its gap in r²SCAN is under 0.25 eV, which is too narrow for a finite field."], "structure_from_the_learned_potential": {"cubic_cell_side_angstrom": 15.106, "positions_angstrom": {"Ge": [[8.665, 3.418, 5.624], [1.717, 3.323, 4.363], [10.738, 6.429, 11.328], [7.853, 6.165, 8.351], [3.164, 1.618, 11.385], [14.944, 12.617, 10.653], [5.616, 10.931, 5.799], [12.944, 13.098, 7.555], [14.907, 5.367, 7.148], [2.262, 11.117, 4.177], [2.366, 3.819, 8.333], [1.579, 9.602, 12.112], [2.691, 2.488, 0.161], [10.182, 3.131, 8.978], [15.105, 12.916, 13.132], [4.935, 13.673, 3.079], [12.214, 0.659, 3.874], [9.594, 11.947, 1.521]], "Sb": [[9.661, 13.676, 11.722], [0.888, 6.132, 2.066], [3.159, 5.827, 13.707], [10.52, 8.632, 14.309], [5.671, 11.014, 9.731], [14.546, 0.632, 1.009]], "Te": [[10.753, 4.476, 14.867], [10.329, 4.941, 6.886], [1.026, 11.001, 1.864], [0.45, 14.906, 9.52], [9.626, 0.03, 3.792], [10.174, 14.571, 0.772], [12.539, 1.449, 12.359], [4.698, 4.192, 0.851], [9.036, 5.961, 13.288], [7.182, 13.73, 13.142], [12.01, 4.294, 10.617], [4.105, 12.574, 0.82], [8.764, 9.989, 12.332], [2.642, 1.982, 6.43], [11.815, 10.939, 0.423], [9.626, 7.942, 9.573], [1.868, 1.383, 2.531], [9.473, 11.223, 6.643], [1.351, 7.044, 11.604], [13.014, 6.826, 8.243], [2.133, 14.107, 14.424], [5.867, 0.97, 6.105], [9.306, 9.841, 4.189], [7.913, 4.069, 9.997], [8.712, 0.909, 6.494], [8.911, 5.968, 2.743], [4.205, 9.364, 4.297], [3.895, 12.605, 11.481], [14.399, 4.356, 4.705], [11.723, 0.195, 8.131], [12.939, 1.727, 6.178], [3.879, 10.371, 13.12], [5.983, 3.569, 13.379], [3.239, 5.246, 3.412], [0.378, 8.063, 4.597], [5.311, 8.146, 1.051], [12.51, 11.889, 9.838], [3.955, 8.773, 9.263], [14.175, 6.627, 13.6], [11.322, 7.894, 4.623], [7.21, 6.776, 4.82], [5.655, 1.098, 3.325], [14.757, 10.398, 13.726], [3.685, 0.007, 9.363], [8.203, 8.762, 1.221], [12.761, 14.029, 13.785], [9.766, 1.344, 12.149], [2.28, 6.198, 7.259], [3.938, 3.938, 10.454], [12.533, 9.129, 6.818], [12.013, 12.119, 5.383], [7.463, 15.079, 0.504], [13.699, 13.821, 2.935], [7.022, 12.482, 4.225], [7.147, 9.546, 7.362], [0.79, 1.171, 12.339], [4.318, 12.291, 7.596], [0.523, 4.17, 15.098], [12.484, 8.303, 12.035], [13.896, 9.415, 2.722], [9.233, 3.177, 3.101], [5.671, 6.844, 10.2], [12.299, 6.524, 0.874], [2.919, 13.564, 4.719], [14.975, 3.509, 9.003], [5.643, 7.28, 13.4], [4.797, 1.067, 13.36], [12.679, 2.487, 2.062], [7.715, 11.171, 14.7], [1.147, 10.546, 9.733], [0.685, 10.414, 6.098], [2.377, 7.918, 0.39], [6.469, 0.829, 9.516], [0.333, 13.51, 7.035], [7.939, 13.547, 9.403], [6.186, 4.302, 5.626]]}}, "structure_relaxed_by_dft": {"cubic_cell_side_angstrom": 15.257, "positions_angstrom": {"Ge": [[8.729, 3.417, 5.706], [1.754, 3.388, 4.467], [10.982, 6.462, 11.444], [8.174, 6.117, 8.375], [3.33, 1.701, 11.337], [14.969, 12.741, 10.642], [5.667, 11.003, 5.863], [12.963, 13.288, 7.573], [15.126, 5.521, 7.19], [2.321, 11.337, 4.215], [2.478, 3.889, 8.371], [1.594, 9.763, 12.299], [2.69, 2.432, 0.21], [10.374, 3.119, 9.181], [14.942, 13.014, 13.087], [5.053, 13.717, 3.165], [12.249, 0.715, 4.054], [9.531, 11.982, 1.485]], "Sb": [[9.762, 13.739, 11.785], [0.897, 6.141, 2.079], [3.084, 5.901, 13.863], [10.511, 8.706, 14.511], [5.826, 11.043, 9.812], [14.633, 0.693, 1.223]], "Te": [[10.955, 4.609, 15.051], [10.396, 4.942, 6.997], [1.27, 11.386, 1.815], [0.483, 14.977, 9.486], [9.675, 15.245, 3.937], [10.169, 14.674, 0.971], [12.626, 1.379, 12.631], [4.669, 4.206, 0.834], [9.236, 5.931, 13.342], [7.293, 13.758, 13.266], [12.24, 4.29, 10.795], [4.09, 12.708, 1.0], [8.776, 10.009, 12.517], [2.786, 2.03, 6.465], [11.799, 11.075, 0.378], [9.884, 7.917, 9.64], [1.869, 1.435, 2.632], [9.445, 11.08, 6.837], [1.377, 7.201, 11.779], [13.2, 6.925, 8.213], [1.721, 14.471, 13.971], [6.034, 0.905, 6.137], [9.355, 9.937, 4.283], [8.063, 4.08, 10.116], [8.863, 0.915, 6.629], [8.88, 5.953, 2.709], [4.2, 9.518, 4.289], [4.092, 12.649, 11.567], [14.586, 4.413, 4.806], [11.849, 0.274, 8.299], [13.066, 1.822, 6.345], [3.919, 10.535, 13.331], [5.898, 3.781, 13.493], [3.246, 5.297, 3.444], [0.482, 8.278, 4.413], [5.325, 8.28, 1.055], [12.574, 11.987, 9.845], [4.068, 8.808, 9.647], [14.254, 6.884, 13.906], [11.31, 7.945, 4.697], [7.323, 6.731, 4.937], [5.82, 0.99, 3.33], [14.889, 10.558, 13.911], [3.801, 15.244, 9.375], [8.273, 8.837, 1.252], [12.671, 14.051, 13.913], [9.879, 1.287, 12.124], [2.378, 6.265, 7.292], [3.997, 4.109, 10.531], [12.732, 9.247, 6.71], [11.937, 12.201, 5.503], [7.486, 15.17, 0.462], [13.729, 14.014, 3.08], [7.146, 12.57, 4.349], [7.089, 9.403, 7.316], [0.856, 1.332, 12.342], [4.382, 12.313, 7.716], [0.59, 4.167, 15.236], [12.586, 8.43, 12.215], [14.206, 9.648, 2.566], [9.394, 3.197, 3.2], [5.878, 6.976, 10.511], [12.443, 6.7, 0.923], [3.114, 13.707, 4.919], [15.221, 3.601, 9.012], [5.702, 7.19, 13.621], [5.052, 1.135, 13.208], [12.72, 2.517, 2.194], [7.614, 11.247, 14.787], [1.166, 10.713, 9.908], [0.645, 10.588, 6.051], [2.408, 8.011, 0.456], [6.556, 0.872, 9.494], [0.235, 13.644, 7.001], [7.99, 13.733, 9.488], [6.226, 4.262, 5.679]]}}, "run_times": ["melt and quench on a learned NEP in LAMMPS, and an anneal on PET-MAD-S 1.6, 6 runs (100 atoms): 865 to 1,266 s each on 4 vCPUs (AMD EPYC).", "r²SCAN+rVV10 relaxation in VASP, 6 runs (100 atoms): 814 to 3,491 s each on 16 vCPUs (AMD EPYC, Intel Xeon).", "r²SCAN response to a field in VASP, with no result, 3 runs: 111 to 132 s each on 16 vCPUs (AMD EPYC).", "r²SCAN+rVV10 elastic constants in VASP, 6 runs (100 atoms): 870 to 1,744 s each on 16 vCPUs (AMD EPYC, Intel Xeon).", "HSE06 levels in VASP, 4 runs (100 atoms): 203 to 310 s each on 16 vCPUs (AMD EPYC, Intel Xeon).", "r²SCAN optical spectrum in VASP, 4 runs (100 atoms): 535 to 845 s each on 16 vCPUs (AMD EPYC, Intel Xeon).", "r²SCAN response to a field in VASP (100 atoms): 2,861 s on 16 vCPUs (Intel Xeon).", "r²SCAN+rVV10 force constants in VASP (100 atoms): 859 s on 16 vCPUs (AMD EPYC)."]}